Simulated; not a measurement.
{"formula": "Y2ScPd9", "space_group": "P4/mmm", "property": "optical response and colour of a metal", "method": {"name": "r²SCAN", "program": "dft", "known_error": "In our tests on 21 metals, its reflectance near 633 nm missed the measured one by 4 percentage points in the median, but by 19 to 28 in copper, TiN and AuAl₂, and in an earlier test by 38 in VN."}, "notes": ["The spectrum is that of independent particles, without local fields or spin–orbit coupling. The free electrons' damping isn't calculated, but taken as 0.1 eV. The transitions between bands are smeared by 0.1 eV, and their lifetimes, which would smooth peaks and dips, are left out.", "A reflectance is a flat surface's at normal incidence, and the colour is that of its mirror reflection in daylight. They and ε are means over polarisations. The film is free-standing and has that mean ε, and the sunlight is AM1.5G. The sphere is far smaller than the wavelength, and a value for a range is a mean over photon energy.", "The lowest plasmon is taken as the first energy at which ε₁ rises through zero with an ε₂ under 2, or under 5 if that zero is sharp. The strongest peak of energy loss can lie far higher. Over 8 eV ε₁ often grazes zero, so the plasmon can be many eV wide, and another zero could have counted. Its energy hasn't been tested against measurement."], "values": {"unscreened_plasma_energy_of_free_electrons_eV": 4.44, "least_unscreened_plasma_energy_over_polarisations_eV": 4.31, "polarisation_of_plasmon_and_onset": "none, as they are those of the mean ε", "lowest_plasmon_eV": 9.11, "interband_onset_eV": null, "reflectance_percent": {"450 nm": 62, "550 nm": 54, "633 nm": 47, "650 nm": 46}, "permittivity_at_633_nm": {"ε1": 20, "ε2": 16}, "interband_ε2": {"0.5 eV": 3.7, "0.75 eV": 2.0, "1 eV": 13, "1.25 eV": 8.0, "1.5 eV": 7.5, "2 eV": 17, "3 eV": 18, "5 eV": 8.7}, "colour_CIELAB": {"L*": 78, "a*": -2, "b*": -8, "C*": 8}, "sunlight_absorbed_by_an_opaque_piece_percent": 49, "daylight_through_a_10_nm_film_percent": 16, "width_of_hyperbolic_range_eV": 0.0, "absorption_of_a_small_sphere_in_water_um2_per_um3": {"400 to 700 nm": 8.1, "700 to 1350 nm": 5.5}, "mean_interband_ε2_from_800_to_2500_nm": 6.8}, "structure": {"cell": {"a": 4.064, "c": 12.122}, "sites": [["Y", "2g", 0, 0, 0.3294], ["Sc", "1a", 0, 0, 0], ["Pd", "1c", 0.5, 0.5, 0], ["Pd", "2e", 0, 0.5, 0.5], ["Pd", "2h", 0.5, 0.5, 0.33], ["Pd", "4i", 0, 0.5, 0.1584]], "relaxed_in": "r²SCAN", "starting_structure": "a calculated one from the Alexandria database"}, "ground_state": {"method": "r²SCAN", "program": "dft", "energy_above_hull_meV_per_atom": 4, "magnetic_order": "none"}, "notes_on_the_results": {"notes": ["The free electrons' plasma energy is 4.44 eV (4.5 across c and 4.3 along c). The mean ε₁ first rises through zero at 0.88 eV, but with an ε₂ of 7.0 that is too damped to count as a plasmon. The lowest zero that is sharp, or has little loss, is the plasmon at 9.11 eV.", "Up to 8 eV, the mean ε₂ of the transitions between bands has local peaks of 15 at 1.1 eV, 33 at 2.6 eV and 15 at 4.1 eV. It is already over 1 at 0.3 eV, the lowest energy that is looked at, so no onset is given. A clear window, in which it stays under 1 just above the plasmon, is looked for only where the plasmon lies under 5 eV.", "Between 0.5 and 5 eV, a small sphere of it in water absorbs with its most prominent peak at 0.85 eV, where its cross-section for each volume is 15 μm² per μm³ and ε is −4.3 + 5.8i for the polarisation that absorbs most. By 5 eV that cross-section has risen further, to 61. The sphere's plasmon needs ε₁ near −3.5 and a small ε₂.", "From 4.00 eV to 4.06 eV, ε₁ is negative for one polarisation and positive for another. But to count as hyperbolic it has to be larger in size than ε₂ in both, and no such range is 0.05 eV wide. Within that stretch it comes nearest at 4.04 eV, where ε is −0.42 + 14i across c and 0.39 + 15i along c."]}, "run_times": {"this_property": ["r²SCAN single point with independent-particle optics (12 atoms, 288 k-points, 219 bands, k·p interpolation between the k-points): 4.2 min on 4 vCPUs (AMD EPYC)."]}}